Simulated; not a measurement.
{"formula": "EuBeH4", "space_group": "Pnma", "property": "electric field gradients and quadrupole couplings", "method": {"name": "r²SCAN", "program": "dft", "known_error": "In our tests on 74 crystals, none a known magnet or with a U, 83 quadrupole couplings lay typically 10% from the measured ones, but small ones can be far off, and in four salts with nearly degenerate d orbitals Fe's Mössbauer splittings were mostly 1.6 to 3 times too large."}, "notes": ["The gradients are for atoms at rest. Vzz is the tensor's principal value of largest size. A coupling is the size of eQVzz/h, for the isotope's tabulated quadrupole moment Q (Stone, IAEA, INDC(NDS)-0833, 2021). A site's number counts its element's sites in the structure's order.", "Spin–orbit coupling is left out, which can move the gradients at and beside Eu. In our tests it moved some heavy elements' by next to nothing, and Bi's in Bi₂Se₃ by over half.", "We haven't compared a gradient at Eu with measurement, so the known error doesn't cover it.", "The gradients are those of the magnetic state, whose order, uneven filling of the orbitals or slight distortion can give a site a gradient or an asymmetry that the structure's symmetry forbids. Where it makes a site's atoms differ, the largest is given. An NQR line leaves out the hyperfine field of that order, which would split it.", "Our tests had no ²H.", "The remaining notes are on the crystal's structure and ground state.", "r²SCAN can make the volume of a compound of divalent Eu 5% too small.", "r²SCAN puts europium's filled 4f states too high, so the real gap may be much wider than r²SCAN's.", "r²SCAN can choose the wrong magnetic order, or give one to a crystal that really has none."], "values": {"sites": {"Eu": {"Vzz_1e21_V_per_m2": -3.93, "asymmetry": 0.6, "isotope": "151Eu", "quadrupole_coupling_size_MHz": 85.8, "highest_NQR_line_MHz": 24.3}, "Be": {"Vzz_1e21_V_per_m2": -0.15, "asymmetry": 0.27, "Vzz_axis": "at 25° to the line to its nearest atom, an H", "isotope": "9Be", "quadrupole_coupling_size_MHz": 0.191, "highest_NQR_line_MHz": 0.097}, "H1": {"Vzz_1e21_V_per_m2": 0.87, "asymmetry": 0.0, "isotope": "2H", "quadrupole_coupling_size_MHz": 0.06, "highest_NQR_line_MHz": 0.045}, "H2": {"Vzz_1e21_V_per_m2": 0.97, "asymmetry": 0.0, "isotope": "2H", "quadrupole_coupling_size_MHz": 0.067, "highest_NQR_line_MHz": 0.05}, "H3": {"Vzz_1e21_V_per_m2": 0.68, "asymmetry": 0.09, "isotope": "2H", "quadrupole_coupling_size_MHz": 0.047, "highest_NQR_line_MHz": 0.036}}}, "structure": {"cell": {"a": 8.014, "b": 4.628, "c": 6.314}, "sites": [["Eu", "4c", 0.1873, 0.25, 0.1559], ["Be", "4c", 0.0545, 0.25, 0.6925], ["H", "4c", 0.1843, 0.25, 0.5364], ["H", "4c", 0.3821, 0.25, 0.8646], ["H", "8d", 0.0827, 0.0042, 0.8268]], "relaxed_in": "r²SCAN", "starting_structure": "a guess, made by putting other elements into another crystal's structure, and relaxing or resizing it with learned potentials"}, "ground_state": {"method": "r²SCAN", "program": "dft", "energy_above_hull_meV_per_atom": 0, "magnetic_order": "ferromagnetic"}, "run_times": {"this_property": ["r²SCAN single point with electric field gradients (24 atoms, 160 k-points, spin-polarised): 23 s on 16 vCPUs (Intel Xeon)."]}}